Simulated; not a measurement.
{"formula": "Sr2PdZn4Ge3", "space_group": "P-4m2", "property": "orbital make-up of the electronic states", "method": {"name": "r²SCAN, with Löwdin's projections of the states", "program": "our DFT code", "known_error": "In our tests on 61 crystals, our DFT code and VASP agreed within 0.05 eV on a centre and 1 point on a share nine times in ten, but another choice of orbitals often changes a share by 10 to 60% of itself, and typically moves a centre by 0.1 eV, or by 0.3 for an early metal's d and 0.7 for a metal's p."}, "notes": ["Our DFT code projects the states on free atoms' orbitals, made orthogonal by Löwdin's method, and our own script averages over energy, so counts and shares are approximate.", "A shell's centre is the mean energy of the middle 80% of its filled states, over all its element's atoms, and its marks are the means around their 10% and 90% points. Its count includes its share of the bonds, so a formally empty shell has one too.", "In our tests against measurement (in arXiv:1505.05245 and arXiv:2007.11150), r²SCAN put the d states of Zn and Cd 1.6 to 3.2 eV too high.", "Energies are from the Fermi level, and states are counted down to −12 eV, or −17 for Zn 3d, Ge 4s and Ge 4p. A shell may have gaps between its marks, so its centre is a mean and needn't be a level. Weight in a distant band can pull a mark far out, and the centre too.", "Densities of states are of both spins, and are converged to about 5%, except beside narrow peaks and in dips. Those at the Fermi level are averaged over about 0.1 eV, so beside a steep edge they take in its tail.", "The rest of the states lies in shells that aren't named, such as most elements' outer s, or in no orbital, as between the atoms. Most metals' empty p shells aren't projected on, so their neighbours' counts and shares take in part of that weight.", "The empty d shell of Sr is projected on for the shares, and not for the counts.", "The d shell of Sr is wide enough to take in part of the neighbours' states, so its weight at the Fermi level can be too high."], "values": {"filled_shells": {"Pd 4d": {"electrons_per_atom": 9.6, "centre_eV": -2.97, "lower_mark_eV": -4.5, "upper_mark_eV": -1.8}, "Zn 3d": {"electrons_per_atom": 10.0, "centre_eV": -7.68, "lower_mark_eV": -7.9, "upper_mark_eV": -7.4}, "Ge 4s": {"electrons_per_atom": 1.7, "centre_eV": -8.72, "lower_mark_eV": -10.3, "upper_mark_eV": -3.6}, "Ge 4p": {"electrons_per_atom": 4.0, "centre_eV": -2.79, "lower_mark_eV": -6.0, "upper_mark_eV": -0.7}}, "states_at_the_fermi_level_per_eV_per_atom": 0.31, "mean_states_per_eV_per_atom_in_ranges_from_the_fermi_level": {"−1.5 to 0 eV": 0.33, "−0.3 to 0 eV": 0.24, "0 to 0.3 eV": 0.37, "0 to 1.5 eV": 0.26}, "shares_at_the_fermi_level_percent": {"Ge 4p": 37, "Sr 4d": 26, "Pd 4d": 6, "Ge 4s": 2, "Zn 3d": 2, "the rest": 28}, "states_at_the_fermi_level_per_eV_per_atom_of_its_element": {"Sr 4d": 0.4, "Pd 4d": 0.17, "Zn 3d": 0.013, "Ge 4s": 0.017, "Ge 4p": 0.38}}, "structure": {"cell": {"a": 4.335, "c": 10.575}, "sites": [["Sr", "2g", 0, 0.5, 0.2475], ["Pd", "1a", 0, 0, 0], ["Zn", "1c", 0.5, 0.5, 0.5], ["Zn", "1d", 0, 0, 0.5], ["Zn", "2g", 0, 0.5, 0.8731], ["Ge", "1b", 0.5, 0.5, 0], ["Ge", "2g", 0, 0.5, 0.6358]], "relaxed_in": "r²SCAN", "starting_structure": "a calculated one from the Alexandria database"}, "ground_state": {"method": "r²SCAN", "program": "our DFT code", "energy_above_hull_meV_per_atom": 44, "magnetic_order": "none"}, "notes_on_the_results": {"notes": ["Within 1.5 eV of the Fermi level the density of states, per eV and atom and averaged over about 0.1 eV, is highest (0.49) at the lower end of that range. Within 1.5 eV of the Fermi level it is lowest (0.16) at +1.00 eV."]}, "run_times": {"this_property": ["Our DFT code, r²SCAN single point with density of states, 2 runs (10 atoms, 256 k-points, 1,575-point k-mesh for the density of states): 30 to 40 s each on 16 vCPUs (AMD EPYC).", "Of these, the runs added for the analysis of the shells (methods run: r²SCAN) used 11 vCPU-minutes.", "Of these, the runs added for the analysis of the Fermi level (methods run: r²SCAN) used 8.0 vCPU-minutes.", "A calculation may also rest on runs that weren't added for it."]}}